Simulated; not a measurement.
{"formula": "La2Rh7", "space_group": "R-3m", "property": "electric field gradients and quadrupole couplings", "method": {"name": "r²SCAN", "program": "dft", "known_error": "In our tests on 74 crystals, 83 quadrupole couplings of various elements lay typically 10% from the measured ones, and within 25% four times in five, though small ones can be far off."}, "notes": ["The gradients are for atoms at rest. Vzz is the tensor's principal value of largest size. A coupling is the size of eQVzz/h, for the isotope's tabulated quadrupole moment Q (Stone, IAEA, INDC(NDS)-0833, 2021). A site's number counts its element's sites in the structure's order."], "values": {"sites": {"La1": {"Vzz_1e21_V_per_m2": 1.0, "asymmetry": 0.0, "Vzz_axis": "along c", "isotope": "139La", "quadrupole_coupling_size_MHz": 4.99, "highest_NQR_line_MHz": 1.07}, "La2": {"Vzz_1e21_V_per_m2": 9.42, "asymmetry": 0.0, "Vzz_axis": "along c", "isotope": "139La", "quadrupole_coupling_size_MHz": 46.9, "highest_NQR_line_MHz": 10.1}, "Rh1": {"Vzz_1e21_V_per_m2": -7.17, "asymmetry": 0.0}, "Rh2": {"Vzz_1e21_V_per_m2": 1.21, "asymmetry": 0.0}, "Rh3": {"Vzz_1e21_V_per_m2": -2.2, "asymmetry": 0.0}, "Rh4": {"Vzz_1e21_V_per_m2": -0.45, "asymmetry": 0.09}, "Rh5": {"Vzz_1e21_V_per_m2": -3.57, "asymmetry": 0.14}}}, "structure": {"cell": {"a": 5.301, "c": 39.525}, "sites": [["La", "6c", 0, 0, 0.3534], ["La", "6c", 0, 0, 0.4497], ["Rh", "3a", 0, 0, 0], ["Rh", "6c", 0, 0, 0.1116], ["Rh", "6c", 0, 0, 0.2219], ["Rh", "9d", 0.5, 0, 0.5], ["Rh", "18h", 0.1668, 0.8332, 0.7243]], "relaxed_in": "r²SCAN", "starting_structure": "a calculated one from the Materials Project"}, "ground_state": {"method": "r²SCAN", "program": "dft", "energy_above_hull_meV_per_atom": 10, "magnetic_order": "none"}, "notes_on_the_results": {"notes": ["At Rh1, Rh2, Rh3, Rh4 and Rh5, a coarser mesh of k-points may change the gradient by up to a quarter, or by 0.04 × 10²¹ V/m² where it is small."]}, "run_times": {"this_property": ["r²SCAN single point with electric field gradients, 2 runs (18 atoms): 17 s (392 k-points) and 24 s (722 k-points) on 16 vCPUs (AMD EPYC)."]}}